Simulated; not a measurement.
{"formula": "Ag2CdSiS4", "space_group": "I-42m", "property": "piezoelectric response", "method": {"name": "r²SCAN, from the Berry phases and stresses of strained cells, the Born charges and the vibrations at Γ, at 0 K", "program": "dft", "known_error": "In our tests of r²SCAN on three crystals like wurtzite, d₃₃ was 2 to 20% from the measured one, and a soft crystal's coefficients, or those whose electrons' and atoms' parts largely cancel, can be much further off."}, "notes": ["The coefficients are the independent ones of one domain, in Voigt's notation, with x along a and y in the plane of a and b. e is for a held strain, and d for a free crystal.", "The remaining notes are on the crystal's structure and ground state.", "r²SCAN puts Cu's and Ag's filled d levels too high, so such a compound's gap is typically 0.6 to 1.1 eV too narrow, and can close."], "caution": "The crystal's structure or ground state is in some doubt; see the notes after the results.", "structure": {"cell": {"a": 5.548, "c": 11.576}, "sites": [["Ag", "4d", 0, 0.5, 0.25], ["Cd", "2a", 0, 0, 0], ["Si", "2b", 0, 0, 0.5], ["S", "8i", 0.2173, 0.2173, 0.3884]], "relaxed_in": "r²SCAN", "starting_structure": "a calculated one, made by putting other elements into a structure from the Materials Project or the Crystallography Open Database and relaxing it with the learned potential PET-OMat"}, "values": {"largest_longitudinal_e_C_per_m2": 0.36, "largest_longitudinal_d_pC_per_N": 8.6, "largest_shear_d_pC_per_N": 17.1, "size_of_hydrostatic_d_pC_per_N": 0.0, "largest_longitudinal_g_mV_m_per_N": 103, "largest_thickness_coupling_k2_percent": 1.7, "largest_shear_thickness_coupling_k2_percent": 6.4, "largest_clamped_film_e31f_C_per_m2": 0.4, "largest_harvesting_figure_GPa": 2.0, "e_C_per_m2": {"e14": -0.33, "e36": -0.27}, "d_pC_per_N": {"d14": -17.1, "d36": -10.5}, "elastic_constants_GPa": {"C11": 80.0, "C12": 58.2, "C13": 55.2, "C33": 80.5, "C44": 19.5, "C66": 25.2}}, "ground_state": {"method": "r²SCAN", "program": "dft", "energy_above_hull_meV_per_atom": 14, "magnetic_order": "none"}, "notes_on_the_results": {"notes": ["The longitudinal e is largest in size along (x, y, z) = (0.58, 0.58, 0.58), at −0.36 C/m². Of that, +0.65 comes from the electrons with the atoms held, and −1.01 from the atoms' shifts.", "A plate's most nearly longitudinal thickness vibration has a coupling k² of up to 1.7%, with the plate's normal along (x, y, z) = (0.56, 0.56, 0.60). Along it, the static permittivity with the cell held is 8.9, and the stiffness against stretching is 92 GPa. A shear thickness vibration's k² is up to 6.4%, with the normal along the lattice's [110]. Its motion is along (x, y, z) = (0.00, 0.00, 1.00), with an e of 0.33 C/m² in size and a stiffness at zero field of 19.5 GPa. The static permittivity along that normal is 9.4.", "In a film that its substrate holds in the plane, the transverse coefficient e₃₁,f, which is the charge on its faces for a stretch in the plane, is up to 0.40 C/m² in size, with the film's normal along (x, y, z) = (0.59, 0.59, 0.56). With that normal, e₃₁,f is +0.40 C/m² for a stretch along (x, y, z) = (−0.40, −0.40, 0.83), against +0.35 for one across that. Of the +0.40, −0.73 comes from the electrons with the atoms held, and +1.13 from the atoms' shifts, to which the vibration at 154 cm⁻¹ (53% S, 20% Cd, 15% Ag and 12% Si, by kinetic energy) gives +0.58. The harvesting figure e₃₁,f²/ε is up to 2.0 GPa, with the normal along (x, y, z) = (0.58, 0.58, 0.57), where the film's relative permittivity is 9.1.", "In size, the largest longitudinal d is 8.6 pC/N, along (x, y, z) = (0.58, 0.58, 0.58). The largest voltage coefficient g of a plate with electrodes on its faces, which is d over the free crystal's permittivity, both along its normal, is 103 mV m/N, along (x, y, z) = (0.56, 0.56, 0.60). The largest shear coefficient of any cut is 17.1 pC/N in size, with the field along a, and the shear in the plane normal to the field. The crystal isn't polar, so an equal pressure on all sides gives no polarisation.", "The remaining notes are on the crystal's structure and ground state.", "The crystal lies 14 meV per atom above another structure of this formula, one built by analogy with a form of Li₂CdSiS₄, in space group Pmn2_1."]}, "run_times": {"this_property": ["r²SCAN DFPT Γ-point phonons, permittivity and Born charges with their ground state (8 atoms, 75 k-points, further k-points of its own for the field's response): 87 s on 4 vCPUs (Intel Xeon Platinum 8488C).", "r²SCAN single point with Berry-phase polarisation, 5 runs (8 atoms, 6×6×6 k-mesh): 31 to 53 s each on 4 vCPUs (AMD EPYC), summing to 3.4 min.", "Together these used 19 vCPU-minutes."]}}